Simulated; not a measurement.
{"formula": "Ba2FeSnO6", "space_group": "Fm-3m", "property": "magnetic moments under pressure", "method": {"name": "r²SCAN+U (U = 2.5 eV on Fe), from cells of slightly less and more volume with the shape and atoms relaxed, at 0 K", "program": "dft", "known_error": "In our tests of r²SCAN on three strongly magnetic metals, the net moment's fall with pressure was within 12% of the measured one in two of them, but three times too small in YFe₂, and in 29 crystals whose d ln m/d ln V was 1 or more, another meta-GGA found no magnetic order in half, and typically differed by a factor of two in the rest."}, "notes": ["The values leave out spin–orbit coupling.", "The remaining notes are on the crystal's structure and ground state.", "r²SCAN+U can choose the wrong magnetic order, or give one to a crystal that really has none."], "caution": "Some of these results are doubtful; see the notes after them.", "structure": {"cell": {"a": 8.105}, "sites": [["Ba", "8c", 0.25, 0.25, 0.25], ["Fe", "4a", 0, 0, 0], ["Sn", "4b", 0.5, 0.5, 0.5], ["O", "24e", 0.2445, 0, 0]], "relaxed_in": "r²SCAN+U (U = 2.5 eV on Fe)", "starting_structure": "a calculated one from the Alexandria database"}, "values": {"log_moment_slope_with_log_volume": 0.26, "hydrostatic_bulk_modulus_GPa": 147}, "ground_state": {"method": "r²SCAN+U", "program": "dft", "energy_above_hull_meV_per_atom": 57, "magnetic_order": "ferromagnetic"}, "notes_on_the_results": {"notes": ["With 2% less and more volume (steps of 0.02 in ln V), and the shape and atoms relaxed, in the same magnetic order, the pressure changes by +3.08 and −2.79 GPa, which is a bulk modulus of 147 GPa.", "The integral of the spin density's size, which is 0.45 μB per atom, changes by −0.54% when squeezed and by +0.49% when stretched, so d ln m/d ln V is 0.26. The net moment doesn't change.", "Its elastic constants didn't settle whether the structure is mechanically stable, and these results are for it with its symmetry kept.", "The remaining notes are on the crystal's structure and ground state.", "The Fe ions lie on a symmetry axis and, by a rough count from the net moment, may have their d level partly filled. Uniform strains that split it led to no clearly lower state, but no run started from a Jahn–Teller distortion that alternates from ion to ion. So r²SCAN+U could have missed a gap that needs such a distortion, or an order of the orbitals or charges.", "The crystal comes out as a metal with its U, which suits insulators: a U favours moments, and an order of charges or orbitals that would open a gap can be missed."]}, "run_times": {"this_property": ["r²SCAN+U relaxation in a fixed cell, 3 runs (10 atoms, 9×9×9 k-mesh, spin-polarised): from 11 s (2 steps) to 13 s (3 steps) on 16 vCPUs (AMD EPYC), summing to 37 s."]}}